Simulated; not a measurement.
{"formula": "Nd6IrBr10", "space_group": "P-1", "property": "relaxed structure and formation energy", "method": {"name": "r²SCAN+rVV10", "program": "our DFT code", "known_error": "On compounds with a large volume per atom in our tests, it missed measured formation enthalpies by 0.06 eV per atom and volumes by 1.7% on average. Its competing phases and elements may have used any of our builds. Put on one zero, their energies agreed within 0.13 meV per atom in nine of ten, but about one magnetic run in fifty ended in another state."}, "notes": ["A learned potential took the relaxation's first steps, and DFT finished it. No distortion of lower symmetry was looked for, except any that an order of spins or orbitals brings, so the crystal may be unstable against one.", "The values with spin–orbit coupling rest on a further run, with no atom moved and the spins started along c. All the others leave it out.", "The hull is built from a list of measured and predicted phases of these elements, in the same method. Most of those were relaxed by a learned potential and then loosely by DFT, which in a few left the potential's cell as it was.", "A label such as Nd1 counts that element's sites, in the structure's order.", "The formation energy is relative to double hcp Nd, fcc Ir and solid Br₂.", "Our list of phases has no other structure of this formula, so none was compared.", "Nd is calculated as trivalent, with its 4f electrons held in the core, so their moment and levels are left out. Its PAW file is pslibrary's, regenerated with an added f projector that was set by agreement with VASP.", "Its values with spin–orbit coupling are our DFT code's without it, plus the changes that VASP finds in r²SCAN, since our DFT code can't add it with our PAW files that hold 4f electrons in the core.", "r²SCAN+rVV10 can choose the wrong magnetic order, or give one to a crystal that really has none."], "caution": "Some of these results are doubtful; see the notes after them.", "values": {"formation_energy_eV_per_atom": -1.876, "energy_above_hull_meV_per_atom": 2, "band_gap_eV": 0.09, "gap_is_direct": false, "least_direct_gap_eV": 0.18, "density_g_per_cm3": 5.39, "volume_Å3_per_atom": 33.65, "magnetic_order_without_4f_moments": "ferromagnetic", "kind_of_order_is_decided_in_this_method": false, "net_moment_without_4f_moments_μB_per_formula_unit": 1.0, "formation_energy_with_spin_orbit_eV_per_atom": -1.871, "band_gap_with_spin_orbit_eV": 0.09, "dimensions_of_bonding": 3, "is_polar": false, "nearest_neighbours_Å": {"Nd–Ir": 2.73, "Nd–Br": 2.88}, "neighbours": {"Nd1, Nd2 and Nd3": "1 Ir at 2.73 to 2.83 Å and 5 Br at 2.88 to 3.12 Å", "Ir": "6 Nd (2 at 2.73, 2 at 2.81 and 2 at 2.83 Å) [octahedron]", "Br1, Br2 and Br3": "3 Nd at 2.97 to 3.12 Å", "Br4": "2 Nd at 2.88 and 2.92 Å (83° apart)", "Br5": "4 Nd (1 at 3.06, 1 at 3.09 and 2 at 3.10 Å)"}, "shortest_distances_of_other_pairs_Å": {"Nd–Nd": 3.84}, "lowest_mixture_of_other_formulas": [{"formula": "Nd2Br5", "space_group": "P2_1/m", "share_of_atoms": 0.412, "formation_energy_eV_per_atom": -2.107, "structure_is_by_analogy": true}, {"formula": "Nd3IrBr3", "space_group": "I4_132", "share_of_atoms": 0.412, "formation_energy_eV_per_atom": -1.605, "structure_is_by_analogy": true}, {"formula": "NdBr2", "space_group": "P6_3/mmc", "share_of_atoms": 0.176, "formation_energy_eV_per_atom": -1.977, "structure_is_by_analogy": true}], "energy_above_that_mixture_meV_per_atom": 2}, "structure": {"cell": {"a": 7.522, "b": 9.318, "c": 9.407, "alpha": 109.95, "beta": 97.37, "gamma": 107.28}, "sites": [["Nd", "2i", 0.0206, 0.6956, 0.9016], ["Nd", "2i", 0.1282, 0.0445, 0.7449], ["Nd", "2i", 0.3817, 0.1511, 0.1918], ["Ir", "1a", 0, 0, 0], ["Br", "2i", 0.0944, 0.3707, 0.8256], ["Br", "2i", 0.1854, 0.7249, 0.6327], ["Br", "2i", 0.2693, 0.0821, 0.4597], ["Br", "2i", 0.3795, 0.479, 0.2817], ["Br", "2i", 0.4456, 0.8203, 0.0832]], "relaxed_in": "r²SCAN+rVV10", "before_relaxation": {"source": "a guess, made by putting other elements into another crystal's structure, and relaxing or resizing it with learned potentials", "space_group": "P-1", "cell": {"a": 7.662, "b": 9.358, "c": 9.543, "alpha": 108.69, "beta": 97.24, "gamma": 105.87}, "sites": [["Nd", "2i", 0.0291, 0.6997, 0.901], ["Nd", "2i", 0.1306, 0.053, 0.7574], ["Nd", "2i", 0.3613, 0.1385, 0.1858], ["Ir", "1a", 0, 0, 0], ["Br", "2i", 0.0916, 0.3719, 0.8369], ["Br", "2i", 0.213, 0.7497, 0.6536], ["Br", "2i", 0.244, 0.0762, 0.4516], ["Br", "2i", 0.3512, 0.4555, 0.2789], ["Br", "2i", 0.4524, 0.8263, 0.0776]]}}, "notes_on_the_results": {"notes": ["Its only moments lie outside the 4f shells of Nd. The real crystal's order would be set by the 4f moments, which are left out.", "Through its 5 Br, Nd1 shares edges with 2 Nd, and corners with 6 Nd (Nd–Br–Nd 81 to 177°). Through its 5 Br, Nd2 shares edges with 2 Nd, and corners with 7 Nd (Nd–Br–Nd 82 to 177°). Through its 5 Br, Nd3 shares edges with 3 Nd, and corners with 5 Nd (Nd–Br–Nd 81 to 173°). That count leaves out Ir.", "Holding 4f in the core leaves false steps in formation energy from one lanthanide to the next. The energy above the hull mostly cancels these steps. A frozen 4f shell overstates the lanthanides' contraction. In our r²SCAN tests against measured cells, insulators' volumes were typically 2% too large with Pr or Nd and 1 to 2% too small with Dy to Tm, against 0.5% too large with Y, La or Lu. Nd is really divalent in salts such as its diiodide, but is held trivalent here. So this crystal may really lie above a mixture that holds Nd²⁺.", "The magnetic order is undecided, since a rougher run with opposed spins, which are slight within the atomic spheres, ended near or below parallel spins and wasn't followed up.", "The band gap is indirect, from the zone-boundary point k = (0.5, 0, 0) to a point near k = (0, 0.17, 0.03). Both edges of the gap belong to the minority spin. The least direct gap within one spin lies at a point near k = (−0.35, 0.19, 0.01). Here k is in the reciprocal axes of the conventional cell.", "In VASP's r²SCAN, the gap with spin–orbit coupling is 0.09 eV, against 0.10 eV without it. Spin–orbit coupling changes the gap by at most a third, and on average narrows the direct gaps by under a third of the least one, so the bands are taken not to be inverted by it. Its band edges weren't searched for again with spin–orbit coupling, so its gap with that may be too wide.", "In r²SCAN+rVV10, a gap as narrow as this crystal's is often half the real one, or less."]}, "run_times": {"relaxation_and_ground_state": ["The learned potential PET-OMat, first guess at the structure, which DFT may not use (17 atoms): 9 s on 4 vCPUs (AMD EPYC).", "Our DFT code, r²SCAN+rVV10 single point, 16 runs: from 10 s (17 atoms, 36 k-points, light settings) to 2.4 min (17 atoms, 96 k-points, spin-polarised) on 16 vCPUs, summing to 8.6 min.", "Our DFT code, r²SCAN+rVV10 relaxation, 4 runs (17 atoms): from 28 s (36 k-points, 6 steps) to 2.6 min (80 k-points, spin-polarised, 10 steps) on 16 vCPUs (Intel Xeon), summing to 5.0 min.", "Our DFT code, r²SCAN+rVV10 single point with band energies, 3 runs (17 atoms, 80 k-points, spin-polarised): from 38 s (bands at 15 k-points) to 93 s (bands at 157 k-points) on 16 vCPUs (Intel Xeon), summing to 3.6 min."]}}